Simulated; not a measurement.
{"formula": "FeBe4Al", "space_group": "F-43m", "property": "magnetic ground state among collinear orders", "method": {"name": "r²SCAN", "program": "dft", "known_error": "On metals of V to Ni other than oxides and halides in our tests, it told rightly whether a magnet has a net moment or is an antiferromagnet in 82 of 96, made strong magnets' net moments 14% too large on average, and gave moments to 13 of 22 that have no magnetic order. Its competing phases and elements may have used any of our builds. Put on one zero, their energies agreed within 0.13 meV per atom in nine of ten, but about one magnetic run in fifty ended in another state."}, "notes": ["The moments are spins alone, and a site's is that within a sphere whose radius is about 0.4 of its atom's shortest bond.", "Plain r²SCAN's moments in the antiferromagnetic metals that we tested were about right where the measured ones are large, but 1 to 2 μB too high where those are about 2 μB or less. Plain r²SCAN also gives moments, small or large, to many metals that have no magnetic order."], "caution": "Some of these results are doubtful; see the notes after them.", "values": {"magnetic_order": "antiferromagnetic", "kind_of_order_is_decided_in_this_method": true, "net_moment_μB_per_formula_unit": 0.0, "site_moments_μB": {"Fe": [1.81, -1.81]}, "list_of_orders": [{"order": "the ground state's order (spins opposed in 2/3 of the Fe–Fe pairs at 4.22 Å and none at 5.97 Å)", "energy_meV_per_magnetic_atom": -109}, {"order": "spins opposed in 2/3 of the Fe–Fe pairs at 4.22 Å and 1/3 at 5.97 Å", "energy_meV_per_magnetic_atom": -70}, {"order": "spins opposed in half of the Fe–Fe pairs at 4.22 Å and all at 5.97 Å", "energy_meV_per_magnetic_atom": -14.5}, {"order": "parallel spins (1.0 μB on Fe)", "energy_meV_per_magnetic_atom": 0}]}, "structure": {"cell": {"a": 6.015}, "sites": [["Fe", "4a", 0, 0, 0], ["Be", "16e", 0.6264, 0.6264, 0.6264], ["Al", "4c", 0.25, 0.25, 0.25]], "relaxed_in": "r²SCAN", "starting_structure": "a calculated one from the Materials Project"}, "ground_state": {"method": "r²SCAN", "program": "dft", "energy_above_hull_meV_per_atom": 0}, "notes_on_the_results": {"notes": ["By their coarse meshes of k-points, the list's energies can be several meV off.", "Spins are opposed in 2/3 of the Fe–Fe pairs at 4.25 Å and in none at 6.01 Å. The spins form alternating (100) layers, 3.0 Å apart.", "This is the lowest state found from nine collinear starts. The list's distances and energies, per Fe, are from rougher runs with fewer k-points, on the structure relaxed from parallel spins. With the two compared states relaxed and with the full k-points, this state lies 121 meV per Fe below parallel spins. The list leaves out the state without moments, which lies at +81.", "In its magnetic order, a distortion strains the crystal by up to 0.2%, which is averaged out in the structure that is given."]}}